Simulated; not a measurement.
{"formula": "Mg5TaIr6", "space_group": "Immm", "property": "electric field gradients and quadrupole couplings", "method": {"name": "r²SCAN", "program": "dft", "known_error": "These runs use's own PAW data, which differ from the ground state's."}, "notes": ["The gradients are for atoms at rest. Vzz is the tensor's principal value of largest size. A coupling is the size of eQVzz/h, for the isotope's tabulated quadrupole moment Q (Stone, IAEA, INDC(NDS)-0833, 2021). A site's number counts its element's sites in the structure's order.", "Spin–orbit coupling is left out, which can move the gradients at and beside Ta and Ir. In our tests it moved some heavy elements' by next to nothing, and Bi's in Bi₂Se₃ by over half."], "caution": "Some of these results are doubtful; see the notes after them.", "structure": {"cell": {"a": 4.383, "b": 6.235, "c": 13.113}, "sites": [["Mg", "2a", 0, 0, 0], ["Mg", "4i", 0, 0, 0.3303], ["Mg", "4j", 0.5, 0, 0.1672], ["Ta", "2d", 0.5, 0, 0.5], ["Ir", "4h", 0, 0.2464, 0.5], ["Ir", "8l", 0, 0.2522, 0.1642]], "relaxed_in": "r²SCAN", "starting_structure": "a calculated one from the Alexandria database"}, "values": {"sites": {"Mg1": {"Vzz_1e21_V_per_m2": 0.56, "asymmetry": 0.79, "isotope": "25Mg", "quadrupole_coupling_size_MHz": 2.69, "highest_NQR_line_MHz": 0.736}, "Mg2": {"Vzz_1e21_V_per_m2": -0.27, "asymmetry": 0.67, "isotope": "25Mg", "quadrupole_coupling_size_MHz": 1.31, "highest_NQR_line_MHz": 0.365}, "Mg3": {"Vzz_1e21_V_per_m2": 0.08, "asymmetry": 0.72, "isotope": "25Mg", "quadrupole_coupling_size_MHz": 0.37, "highest_NQR_line_MHz": 0.102}, "Ta": {"Vzz_1e21_V_per_m2": 2.64, "asymmetry": 0.58, "isotope": "181Ta", "quadrupole_coupling_size_MHz": 202, "highest_NQR_line_MHz": 41.8}, "Ir1": {"Vzz_1e21_V_per_m2": -4.48, "asymmetry": 0.41, "Vzz_axis": "along c", "isotope": "191Ir", "quadrupole_coupling_size_MHz": 88.4, "highest_NQR_line_MHz": 45.5}, "Ir2": {"Vzz_1e21_V_per_m2": 5.71, "asymmetry": 0.67, "Vzz_axis": "at 18° to its shortest bond (to Ta)", "isotope": "191Ir", "quadrupole_coupling_size_MHz": 113, "highest_NQR_line_MHz": 60.4}}}, "ground_state": {"method": "r²SCAN", "program": "dft", "energy_above_hull_meV_per_atom": 18, "magnetic_order": "none"}, "notes_on_the_results": {"notes": ["By Löwdin's projections in the DFT code, Ir1's d orbitals hold 8.35 electrons, and dxy + dx²−y² − (dxz + dyz)/2 − dz² is −0.15, with z along the axis of Vzz; Ir2's d orbitals hold 8.46 electrons, and dxy + dx²−y² − (dxz + dyz)/2 − dz² is +0.14, with z along the axis of Vzz. These counts move charge from anions to cations, so they compare only between sites with like neighbours, and to about 0.03 electron. A positive imbalance makes Vzz more positive, but uneven p orbitals, which aren't counted, often outweigh it.", "The gradient at Ir1 and Ir2 is less sure than the known error says.", "At Mg1, Mg2, Mg3 and Ta, a coarser mesh of k-points may change the gradient by up to a quarter, or by 0.04 × 10²¹ V/m² where it is small."]}, "run_times": {"this_property": ["r²SCAN single point with electric field gradients (12 atoms, 1,080 k-points): 3.4 min on 4 vCPUs (Intel Xeon).", "r²SCAN single point with electric field gradients on a coarser k-mesh as a check (12 atoms, 480 k-points): 40 s on 4 vCPUs (Intel Xeon).", "r²SCAN single point (12 atoms, 480 k-points): 34 s on 4 vCPUs (AMD EPYC).", "Together these used 18 vCPU-minutes."]}}